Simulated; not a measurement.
{"formula": "La3Mn4Si4", "space_group": "I-43m", "property": "Bader charges", "method": {"name": "r²SCAN, with Bader's analysis of the density", "program": "our DFT code", "known_error": "In our tests on over 100 crystals, our DFT code's and VASP's mean charges of an element differed by 0.01 e in the median, and by about 0.3 e at most, in perchlorates, where our DFT code's match a calculation with all the electrons."}, "notes": ["A Bader charge is not an oxidation state: in a salt it's usually smaller, and in an alloy it also counts how the atoms share the space.", "Our own script averages the atoms' charges, and gives any maximum of the density on a bond between two like atoms of a non-metal or metalloid to those atoms.", "Electrons between the atoms, as in an electride, count as an atom's unless the density has a maximum there.", "The remaining notes are on the crystal's structure and ground state.", "r²SCAN can give a metal moments that are too large, or that the real one lacks, and can choose the wrong order.", "r²SCAN's large moments on Mn made several metals' volumes over 5% too large in our tests."], "structure": {"cell": {"a": 7.678}, "sites": [["La", "6b", 0, 0.5, 0.5], ["Mn", "8c", 0.1266, 0.1266, 0.1266], ["Si", "8c", 0.3089, 0.3089, 0.3089]], "relaxed_in": "r²SCAN", "starting_structure": "a calculated one from the Alexandria database"}, "values": {"mean_charges_e": {"La": 1.41, "Mn": 0.26, "Si": -1.32}, "mean_basin_volumes_Å3": {"La": 23.3, "Mn": 13.9, "Si": 25.2}}, "ground_state": {"method": "r²SCAN", "program": "our DFT code", "energy_above_hull_meV_per_atom": 93, "magnetic_order": "antiferromagnetic"}, "notes_on_the_results": {"notes": ["The remaining notes are on the crystal's structure and ground state.", "Another structure of this formula, one built by analogy in space group Immm, lies 46 meV per atom below the crystal."]}, "run_times": {"this_property": ["Our DFT code, r²SCAN single point with Bader charges (22 atoms, 256 k-points, spin-polarised): 42 s on 16 vCPUs (AMD EPYC)."]}}